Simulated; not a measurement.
{"formula": "ScZr3Ti2", "space_group": "P-62m", "property": "altermagnetism and spin splitting", "method": {"name": "r²SCAN", "program": "dft", "known_error": "Its classing of a given order agreed with a second analysis for all 137 antiferromagnets in our tests, and r²SCAN overstated the largest splitting by 40% in the one metal that we set against photoemission (Yang et al., arXiv:2405.12575)."}, "notes": ["The remaining notes are on the crystal's structure and ground state.", "r²SCAN can give a metal moments that are too large, or that the real one lacks, and can choose the wrong order."], "structure": {"cell": {"a": 5.504, "c": 4.983}, "sites": [["Sc", "1a", 0, 0, 0], ["Zr", "3g", 0.3502, 0, 0.5], ["Ti", "2c", "1/3", "2/3", 0]], "relaxed_in": "r²SCAN", "starting_structure": "a calculated one from the Open Quantum Materials Database"}, "values": {"is_altermagnet": true, "largest_spin_moment_within_a_sphere_μB": 1.0, "wave_type": "i", "mean_splitting_in_the_top_1_eV_of_filled_states_eV": 0.01, "mean_splitting_in_the_bottom_1_eV_of_empty_states_eV": 0.01, "largest_splitting_in_those_filled_states_eV": 0.063, "largest_spin_polarisation_of_a_current_percent": 0, "is_clearly_below_other_sorts_of_order": null, "best_other_order_less_best_altermagnet_meV_per_magnetic_atom": 25}, "ground_state": {"method": "r²SCAN", "program": "dft", "energy_above_hull_meV_per_atom": 68, "magnetic_order": "antiferromagnetic"}, "notes_on_the_results": {"notes": ["In the calculated order, spins are opposed in all of the Ti–Ti pairs at 3.18 Å. The real crystal's pattern can be another.", "It is an altermagnet, of i-wave type. No translation or inversion takes one spin's atoms to the other's, but a twofold rotation does. So the two spins' bands are split, with a sign that changes across six surfaces through Γ. Of the orders that were searched, the best that isn't an altermagnet lies 25 meV per Ti higher. An order that alternates from cell to cell is no altermagnet. For each of the 3 distinct ways to double the cell, the one that is most like this order was also run, with no atom moved from this order's own relaxed structure. The lowest of those, which alternates across the (001) planes, lies 29 meV per Ti higher. Its moments died away in that run. The energy that is given for the best other order counts the lowest of the doubled cells too.", "The splittings leave out spin–orbit coupling, and are between each band and the same band of the other spin at its k-point. A mean splitting is over a mesh of 1,009 k-points that is skewed to keep off the planes where symmetry allows no splitting. The largest splitting found in the top 1 eV of the filled states is 0.063 eV, between −0.21 and −0.14 eV from the Fermi level, at a point near k = (0.27, 0.11, 0.48). Bands are paired in order of energy, which understates a splitting where they cross. By its symmetry, a current is unpolarised in every direction. Here k is in the reciprocal axes of the conventional cell."]}, "run_times": {"this_property": ["r²SCAN single point with band energies (6 atoms, 810 k-points, bands at 504 k-points, spin-polarised): 17 s on 16 vCPUs (AMD EPYC).", "r²SCAN single point, 3 runs (spin-polarised): from 44 s (6 atoms, 384 k-points) to 3.3 min (12 atoms, 192 k-points) on 4 vCPUs (Intel Xeon), summing to 6.3 min.", "r²SCAN single point, 4 runs (12 atoms, 192 k-points, spin-polarised): 14 to 22 s each on 16 vCPUs (AMD EPYC), summing to 69 s.", "Together these used 48 vCPU-minutes."]}}